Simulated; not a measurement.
{"material": "amorphous SiO₂/largely crystalline HfO₂ with an oxide layer of 50% Gd and 50% Tm", "family": "dipole layers between amorphous silica and largely crystalline hafnia", "design": {"dopant": "Tm", "codopant": "Gd", "share": 50}, "added_cations_1e14_per_cm2": {"Gd": 3.63, "Tm": 3.63}, "method": "Learned potentials made this structure. NEP89 quenched the two films, and PET-MAD relaxed them, and then, with every mass set to 25 u, melted the middle of the stack at 5000 K, held it at 3200 K for 4.5 ps, cooled it to 1400 K in 9 ps and then to 100 K, and relaxed it. r²SCAN in VASP at 420 eV (PAW, Γ point, dipole correction) then relaxed it for up to 12 steps, towards 0.12 eV/Å. Atoms tagged 0 stayed where the potentials put them, and those tagged 2 moved as one body. A threshold shift is the vacuum step of a blank, which is the same stack with a layer of HfO₂, less this stack's. The learned potential is poor for open 4f shells, so it melted Y in place of Gd, and only the DFT relaxation tells the two apart. There Gd is trivalent, with its 4f electrons held in the core, so their levels are left out of the gap. The learned potential is poor for open 4f shells, so it melted Lu in place of Tm, and only the DFT relaxation tells the two apart. There Tm is trivalent, with its 4f electrons held in the core, so their levels are left out of the gap. Our DFT code has no PAW file of Eu, Gd or Yb with 4f in the core, so VASP calculated these cells. The undoped ones are our DFT code's.", "check_against_measurements": "This method missed its check: for six elements, differences between mean shifts were 0.32 V off, where 0.25 was allowed and predicting no change gives 0.44. That supports a large change's direction, and not its size. The other quantities are unchecked. Measured with Gd alone, in other stacks: about −0.35 V from a cap of unknown dose, though +0.11 V without the gate's silicon overlayer (Caraveo-Frescas et al., Applied Physics Letters, 2012). No measured shift was compared for Tm.", "limits": "There is no silicon channel, gate metal or fixed charge, and the layer was put at the interface by hand. The potentials have no explicit long-range electrostatics. PET-MAD's energies favour large dipoles more than r²SCAN's do, so it probably exaggerates differences between layers. The slab's free faces can set its gap. The melt's height is fixed by an assumed volume for each oxide, which the added thickness mostly repeats.", "note": "This is one small glass. Its step scatters from glass to glass by 0.6 to 1.2 V, depending on the layer, so only the mean of many is a prediction. A state's shares are of its weight inside VASP's PAW spheres, and another division would give other shares.", "caution": "Some of these results are doubtful; see the notes after them.", "zero_of_the_shifts": "The blank only adds HfO₂ to HfO₂, which should shift nothing, yet its vacuum step lies 0.26 ± 0.05 V from that of the stack with no layer, for an unknown cause. So the zero of these shifts is unsure by about that much, and those from the blank were mostly more negative than the measured ones.", "threshold_shift_of_all_cells_V": {"mean": -0.281, "standard_error": 0.082, "cells": 128, "mean_from_the_stack_with_no_layer": -0.016}, "r2SCAN": {"vacuum_step_hafnia_less_silica_eV": 0.078, "slab_gap_eV": 3.933, "highest_filled_state_shares": {"O": 0.94, "Si": 0.0, "Hf": 0.05, "Tm": 0.0, "Gd": 0.0}, "lowest_empty_state_shares": {"O": 0.53, "Si": 0.34, "Hf": 0.01, "Tm": 0.03, "Gd": 0.09}, "threshold_shift_V": -1.705, "largest_force_left_eV_per_angstrom": 0.144, "dopants": {"Gd": {"effective_coordination_number": 4.73, "oxygen_bond_angstrom": 2.267, "share_of_its_oxygens_on_Si": 0.71, "share_of_its_oxygens_on_Hf": 0.35}, "Tm": {"effective_coordination_number": 5.57, "oxygen_bond_angstrom": 2.229, "share_of_its_oxygens_on_Si": 0.35, "share_of_its_oxygens_on_Hf": 0.7}}, "Si_O_Si_bridges": 41, "oxygens_on_one_Si": 14, "O_O_bonds": 0}, "structure_from_the_learned_potentials": {"cell_angstrom": [10.5, 10.5, 29.0], "elements": "O O O Si O Si Si Si O O O O O O Si O Si Si O O O O O O Si O Si O O Si Si Si O Si O O O Si Si O O O O O O O O Si O O O Si O Si O O O O O O Si O Si O Si O Si O Si O Si O O O O O O O Hf O O O O O O Hf Hf Hf O Hf O Hf O O Hf O O O O O O O O O O Hf O O Hf O O O O Hf O Hf Hf O O O O Hf O Hf O O Hf O O O Hf Hf O O Hf Hf Hf Hf O Hf Hf O O Hf Tm O O Tm Tm O Gd Gd O O O O Gd Gd O Tm O O O O", "tags": "10100011111111100111100011000101010111110011101110101110000000100111000011211211212212221111122212121121122211221111222221211221111121222221222111111111111111111111", "positions_angstrom": [[5.74, 7.35, 16.016], [4.009, 0.845, 5.629], [0.139, 1.574, 14.341], [4.506, 9.771, 5.744], [3.148, 3.468, 6.096], [2.521, 4.906, 6.692], [3.115, 5.04, 9.665], [9.055, 2.922, 9.203], [5.947, 1.399, 14.514], [8.296, 7.749, 12.65], [9.924, 3.082, 12.427], [7.712, 0.478, 11.249], [1.613, 5.332, 10.188], [5.251, 0.426, 12.016], [6.099, 3.007, 14.118], [4.399, 2.02, 7.989], [7.486, 9.611, 5.935], [4.947, 3.052, 9.18], [4.542, 3.282, 13.606], [5.925, 2.064, 10.007], [9.25, 9.306, 10.117], [7.993, 0.663, 5.794], [10.472, 0.589, 6.178], [8.596, 8.468, 5.521], [6.131, 0.607, 10.681], [6.896, 6.349, 10.693], [9.773, 7.464, 6.077], [3.448, 8.718, 5.032], [9.188, 4.302, 8.206], [10.038, 0.256, 15.107], [3.411, 1.947, 6.691], [4.57, 7.69, 14.938], [0.634, 7.739, 5.187], [0.404, 1.8, 12.749], [2.069, 1.305, 7.349], [1.055, 6.652, 12.359], [9.558, 6.402, 10.608], [9.317, 0.331, 10.77], [8.246, 6.515, 11.609], [8.222, 3.573, 10.445], [2.666, 6.396, 5.984], [0.243, 10.16, 8.574], [10.307, 0.39, 12.078], [3.603, 3.516, 10.012], [1.979, 2.096, 12.648], [9.349, 5.873, 6.004], [5.86, 9.907, 9.633], [0.682, 6.567, 10.814], [0.982, 7.878, 9.878], [8.902, 1.745, 8.072], [5.781, 4.515, 8.98], [9.834, 4.478, 6.717], [4.206, 6.047, 10.349], [8.425, 3.631, 12.084], [9.85, 1.76, 10.128], [1.863, 9.152, 6.873], [10.144, 7.732, 7.653], [6.03, 9.548, 5.162], [9.42, 3.087, 5.912], [0.948, 4.583, 6.866], [9.185, 1.55, 6.472], [3.348, 5.159, 8.05], [5.699, 6.076, 9.638], [7.209, 9.273, 7.498], [2.166, 7.961, 5.758], [7.216, 2.901, 12.864], [10.344, 8.663, 9.03], [8.37, 5.182, 12.557], [1.078, 0.036, 7.234], [4.611, 9.432, 7.341], [5.838, 8.989, 8.296], [5.655, 7.423, 8.684], [6.082, 9.617, 18.364], [6.048, 5.826, 18.188], [1.72, 4.243, 23.915], [9.017, 7.249, 16.126], [4.952, 9.059, 14.166], [4.159, 0.734, 23.965], [9.865, 0.782, 18.595], [5.85, 0.783, 20.365], [1.755, 2.496, 21.958], [0.719, 2.645, 18.321], [1.719, 0.743, 23.912], [6.971, 7.738, 23.916], [0.614, 4.252, 20.369], [5.596, 4.237, 22.442], [0.348, 4.24, 22.44], [8.264, 5.986, 23.54], [8.43, 7.553, 19.782], [9.813, 4.145, 18.851], [3.207, 0.713, 20.104], [2.058, 6.059, 19.828], [2.303, 4.258, 15.749], [4.161, 4.236, 23.966], [5.596, 0.735, 22.443], [9.409, 0.739, 23.968], [1.217, 10.328, 18.128], [1.757, 9.488, 21.958], [9.039, 9.425, 18.306], [9.412, 4.238, 23.965], [8.35, 0.681, 20.033], [0.653, 7.752, 20.076], [9.728, 2.491, 22.15], [3.543, 9.595, 18.056], [1.038, 7.931, 17.212], [8.263, 9.486, 23.541], [9.733, 9.491, 22.152], [4.48, 2.486, 22.152], [4.737, 0.723, 18.699], [3.086, 4.228, 19.989], [7.006, 5.988, 21.956], [9.731, 5.988, 22.146], [3.192, 7.766, 19.91], [2.143, 9.559, 16.484], [0.722, 5.642, 18.165], [7.215, 5.907, 19.86], [8.262, 2.488, 23.542], [4.481, 9.485, 22.15], [7.007, 9.482, 21.959], [6.971, 4.24, 23.912], [1.721, 7.737, 23.909], [7.234, 2.445, 19.866], [1.757, 5.985, 21.953], [9.727, 7.517, 18.086], [4.07, 6.431, 14.057], [4.481, 5.986, 22.149], [0.345, 0.742, 22.442], [0.593, 0.788, 20.315], [5.854, 4.206, 20.297], [5.942, 7.673, 20.251], [2.071, 9.482, 19.816], [2.07, 2.459, 19.863], [9.413, 7.736, 23.962], [8.381, 4.218, 20.257], [0.348, 7.737, 22.437], [5.599, 7.735, 22.442], [3.012, 5.985, 23.538], [3.011, 2.487, 23.541], [4.161, 7.735, 23.966], [7.418, 9.36, 19.822], [3.012, 9.484, 23.54], [7.005, 2.486, 21.96], [6.968, 0.737, 23.912], [1.958, 6.173, 16.567], [1.767, 2.347, 16.448], [3.252, 7.896, 15.97], [10.108, 0.941, 16.552], [4.623, 4.146, 18.519], [3.824, 1.28, 13.551], [1.065, 6.31, 14.815], [2.506, 5.144, 13.572], [6.769, 10.085, 13.563], [3.306, 2.308, 18.07], [8.701, 2.529, 18.372], [8.717, 10.052, 14.534], [8.624, 5.648, 18.123], [7.247, 5.841, 16.278], [10.03, 7.739, 14.19], [0.654, 9.529, 14.978], [4.795, 7.752, 18.336], [5.909, 2.366, 18.325], [3.366, 5.972, 18.062], [6.626, 4.07, 15.207], [2.828, 0.74, 15.504]]}, "structure_after_r2SCAN": {"cell_angstrom": [10.5, 10.5, 29.0], "elements": "O O O Si O Si Si Si O O O O O O Si O Si Si O O O O O O Si O Si O O Si Si Si O Si O O O Si Si O O O O O O O O Si O O O Si O Si O O O O O O Si O Si O Si O Si O Si O Si O O O O O O O Hf O O O O O O Hf Hf Hf O Hf O Hf O O Hf O O O O O O O O O O Hf O O Hf O O O O Hf O Hf Hf O O O O Hf O Hf O O Hf O O O Hf Hf O O Hf Hf Hf Hf O Hf Hf O O Hf Tm O O Tm Tm O Gd Gd O O O O Gd Gd O Tm O O O O", "tags": "10100011111111100111100011000101010111110011101110101110000000100111000011211211212212221111122212121121122211221111222221211221111121222221222111111111111111111111", "positions_angstrom": [[5.61, 6.783, 15.909], [4.009, 0.845, 5.629], [0.182, 1.203, 14.336], [4.506, 9.771, 5.744], [3.148, 3.468, 6.096], [2.521, 4.906, 6.692], [3.077, 5.057, 9.666], [9.066, 2.916, 9.21], [5.886, 0.911, 14.384], [8.21, 7.592, 12.654], [9.81, 2.872, 12.545], [7.727, 0.496, 11.164], [1.572, 5.338, 10.17], [5.267, 0.107, 11.961], [6.022, 2.524, 14.079], [4.399, 2.02, 7.989], [7.486, 9.611, 5.935], [4.903, 3.032, 9.217], [4.468, 2.778, 13.548], [5.806, 2.037, 10.112], [9.18, 9.288, 10.041], [7.993, 0.663, 5.794], [10.472, 0.589, 6.178], [8.596, 8.468, 5.521], [6.133, 0.559, 10.691], [6.865, 6.263, 10.678], [9.773, 7.464, 6.077], [3.448, 8.718, 5.032], [9.188, 4.302, 8.206], [10.049, -0.172, 15.012], [3.411, 1.947, 6.691], [4.513, 7.092, 14.738], [0.634, 7.739, 5.187], [0.361, 1.628, 12.78], [2.069, 1.305, 7.349], [0.946, 6.689, 12.358], [9.51, 6.311, 10.591], [9.314, 0.314, 10.701], [8.205, 6.373, 11.598], [8.203, 3.5, 10.461], [2.666, 6.396, 5.984], [0.243, 10.16, 8.574], [10.326, 0.275, 11.982], [3.545, 3.524, 10.021], [1.928, 2.023, 12.694], [9.349, 5.873, 6.004], [5.881, 9.922, 9.583], [0.627, 6.559, 10.824], [0.934, 7.867, 9.878], [8.902, 1.745, 8.072], [5.744, 4.48, 8.979], [9.834, 4.478, 6.717], [4.181, 6.056, 10.322], [8.351, 3.466, 12.115], [9.894, 1.762, 10.108], [1.863, 9.152, 6.873], [10.144, 7.732, 7.653], [6.03, 9.548, 5.162], [9.42, 3.087, 5.912], [0.948, 4.583, 6.866], [9.185, 1.55, 6.472], [3.348, 5.159, 8.05], [5.668, 6.054, 9.621], [7.209, 9.273, 7.498], [2.166, 7.961, 5.758], [7.105, 2.726, 12.818], [10.322, 8.659, 9.021], [8.334, 5.037, 12.565], [1.078, 0.036, 7.234], [4.611, 9.432, 7.341], [5.838, 8.989, 8.296], [5.655, 7.423, 8.684], [6.121, 8.963, 18.207], [6.062, 5.207, 18.058], [1.793, 3.579, 23.74], [8.947, 6.715, 16.049], [4.921, 8.484, 14.001], [4.232, 0.07, 23.79], [9.912, 0.12, 18.506], [5.907, 0.105, 20.192], [1.828, 1.833, 21.783], [0.773, 2.006, 18.231], [1.792, 0.079, 23.736], [7.044, 7.074, 23.74], [0.666, 3.647, 20.204], [5.669, 3.574, 22.266], [0.421, 3.576, 22.264], [8.337, 5.322, 23.364], [8.457, 6.907, 19.626], [9.843, 3.505, 18.716], [3.264, 0.022, 19.932], [2.091, 5.377, 19.649], [2.505, 3.619, 15.69], [4.234, 3.572, 23.79], [5.669, 0.072, 22.268], [9.482, 0.075, 23.792], [1.206, 9.558, 18.033], [1.83, 8.824, 21.782], [9.061, 8.796, 18.183], [9.485, 3.574, 23.79], [8.397, 0.033, 19.904], [0.7, 7.094, 19.869], [9.8, 1.827, 21.974], [3.568, 8.925, 17.835], [0.948, 7.283, 16.852], [8.336, 8.822, 23.366], [9.806, 8.827, 21.976], [4.552, 1.822, 21.977], [4.783, 0.042, 18.535], [3.129, 3.563, 19.77], [7.079, 5.325, 21.781], [9.804, 5.325, 21.971], [3.228, 7.095, 19.761], [2.119, 8.935, 16.346], [0.74, 5.018, 17.985], [7.259, 5.253, 19.71], [8.334, 1.824, 23.367], [4.554, 8.821, 21.974], [7.08, 8.819, 21.783], [7.044, 3.576, 23.737], [1.794, 7.073, 23.734], [7.274, 1.789, 19.699], [1.83, 5.321, 21.778], [9.736, 6.884, 17.953], [4.129, 5.81, 13.838], [4.554, 5.322, 21.974], [0.418, 0.078, 22.267], [0.663, 0.142, 20.169], [5.906, 3.541, 20.107], [6.0, 7.023, 20.103], [2.128, 8.795, 19.687], [2.145, 1.779, 19.719], [9.486, 7.072, 23.787], [8.428, 3.567, 20.105], [0.421, 7.073, 22.262], [5.672, 7.072, 22.267], [3.085, 5.321, 23.362], [3.084, 1.824, 23.365], [4.234, 7.071, 23.791], [7.455, 8.724, 19.665], [3.085, 8.821, 23.364], [7.078, 1.823, 21.784], [7.041, 0.073, 23.737], [1.952, 5.546, 16.382], [1.779, 1.742, 16.349], [3.112, 7.283, 15.648], [10.24, 0.387, 16.497], [4.66, 3.482, 18.288], [3.832, 0.724, 13.524], [0.999, 5.422, 14.649], [2.665, 4.264, 13.511], [6.799, 9.475, 13.436], [3.343, 1.603, 17.922], [8.755, 1.873, 18.249], [8.642, 9.835, 14.478], [8.654, 5.007, 17.986], [7.207, 5.307, 16.155], [10.154, 7.145, 14.186], [0.608, 9.075, 14.812], [4.83, 7.1, 18.201], [5.944, 1.675, 18.169], [3.358, 5.361, 17.87], [6.462, 3.477, 15.28], [2.816, 0.121, 15.377]]}, "notes_on_the_results": {"known_limit": "Where our DFT code holds a lanthanide's 4f shell in the core, it uses pslibrary's PAW files with an added f projector. That projector was set by agreement with VASP, so a repeat in VASP isn't wholly independent. "}, "run_times": ["melt and quench of 2 cells with the learned potential PET-MAD, 64 runs (164 atoms): 3,252 to 5,712 s each on 4 vCPUs (AMD EPYC, Intel Xeon).", "r²SCAN relaxation in VASP, 128 runs (164 atoms): 1,380 to 11,804 s each on 16 vCPUs (AMD EPYC, Intel Xeon).", "HSE06 single point in VASP, 4 runs (164 atoms): 1,364 to 2,276 s each on 16 vCPUs (AMD EPYC)."]}